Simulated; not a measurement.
{"formula": "Cr2FeRhN", "space_group": "Pmm2", "property": "plasma frequency and Fermi velocity", "method": {"name": "r²SCAN", "program": "The DFT code and BoltzTraP2 26.3.1", "known_error": "In our tests on 28 metals, its plasma frequencies missed the measured ones by 13% in the median and were mostly too high, most of all in the magnets Fe and FeSn, at 1.7 and 2.6 times the measured."}, "notes": ["BoltzTraP2 interpolated the bands from 729 irreducible k-points. The sums over the Fermi surface are at 300 K, without spin–orbit coupling. The plasma frequency is Drude's, unscreened. All electrons are taken to have one mean free path λ, which isn't calculated. Correlations that make electrons heavier are left out.", "These are the figures of the magnetic order that is given, and can change much with that order.", "The remaining notes are on the crystal's structure and ground state.", "A non-collinear magnetic order, of which none was calculated, may be lower.", "r²SCAN can give a metal moments that are too large, or that the real one lacks, and can choose the wrong order.", "r²SCAN puts the magnetic metals Cr, Fe and Co too low in energy beside many of their compounds, so this crystal's energy above the hull may be too high."], "caution": "The crystal's structure or ground state is in some doubt; see the notes after the results.", "values": {"plasma_frequency_eV": 2.97, "rms_fermi_velocity_1e5_m_per_s": 2.52, "resistivity_times_mean_free_path_1e-16_ohm_m2": 15.5, "lowest_plasma_frequency_eV": 2.35, "highest_plasma_frequency_eV": 3.31, "resistivity_times_mean_free_path_along_best_axis_1e-16_ohm_m2": 11.1, "resistivity_times_mean_free_path_along_worst_axis_1e-16_ohm_m2": 27.1}, "structure": {"cell": {"a": 3.866, "b": 3.892, "c": 3.919}, "sites": [["Cr", "1a", 0, 0, 0], ["Cr", "1c", 0.5, 0, 0.4615], ["Fe", "1b", 0, 0.5, 0.5283], ["Rh", "1d", 0.5, 0.5, 0.9884], ["N", "1a", 0, 0, 0.5061]], "relaxed_in": "r²SCAN", "starting_structure": "a calculated one from the Alexandria database"}, "ground_state": {"method": "r²SCAN", "program": "dft", "energy_above_hull_meV_per_atom": 177, "magnetic_order": "antiferromagnetic", "kind_of_order_is_decided_in_this_method": false}, "notes_on_the_results": {"notes": ["The plasma frequency is 3.31 eV along a, 3.16 along b and 2.35 along c, with a root mean square of 2.97. On their own k-mesh, these sums have 0.63 states per eV and atom at the Fermi level.", "The resistivity times λ is 11.1 × 10⁻¹⁶ Ω m² along a, 15.1 along b and 27.1 along c, with a harmonic mean of 15.5.", "The remaining notes are on the crystal's structure and ground state.", "The crystal's relaxation began in space group P4/mmm with 5 atoms in the primitive cell, and didn't keep that symmetry.", "The magnetic order is undecided, since the lowest states are too close to rank with confidence."]}, "run_times": {"this_property": ["r²SCAN single point with band energies, 6 runs (10 atoms, 800 k-points, spin-polarised): from 18 s (bands at 117 k-points) to 32 s (bands at 320 k-points) on 16 vCPUs (AMD EPYC), summing to 2.7 min.", "BoltzTraP2, band interpolation and Boltzmann transport, 3 runs (10 atoms, 14 bands): from 4 s (117 irreducible k-points) to 7 s (729 irreducible k-points) on 4 vCPUs (AMD EPYC), summing to 16 s.", "Together these used 44 vCPU-minutes."]}}